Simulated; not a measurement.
{"material": "AuIn₂ on Si(110)", "family": "metallic compounds on silicon and germanium", "design": {"semiconductor": "Si", "face": "(110)", "contact": "AuIn2"}, "name": "AuIn₂ on Si(110)", "semiconductor": "Si", "semiconductor_face": "(110)", "contact": "AuIn2", "contact_structure": "relaxed from COD 9009001", "contact_space_group": "Fm-3m", "spin": "none, so any magnetic order is left out", "terminating_element": null, "segregated_element": null, "method": "Periodic cells of alternating semiconductor and contact, each with two interfaces and its own orientation of the contact, which takes the strain. The learned potential PET-MAD chose each cell's endings and arrangement. Our DFT code then relaxed all but the semiconductor's middle in r²SCAN (PAW, 480 eV). A barrier joins r²SCAN's Fermi level to the bulk's HSE06 band edges through the electrostatic potential in that middle, with spin–orbit coupling in the valence edge. It and the interface energy are means of the cell's two interfaces. The interface energy is against the bulk semiconductor and the strained contact, whose strain energy is the learned potential's, at the chemical potentials given, which are in the middle of any range that is left free, and against the pure element for any added atoms. That with no reservoir has each cell at the potentials that favour it least, of those that the two crystals allow. A relaxation has settled once its forces are under 0.12 eV/Å and the next step promises under 0.03 eV, or once they are under 0.35 eV/Å and two steps have gained under 0.03 eV.", "check_against_measurements": {"summary": "This method failed its comparison with measurements on such contacts. Against published barriers of 12 compound contacts on Si and Ge, half of them sputtered nitrides and most with one reading, it was 0.30 eV off (root mean square). The difference between two contacts was 0.36 eV off, which is worse than the 0.26 eV of predicting none, and had the right sign in only 7 of 18 pairs that differ by 0.2 eV or more. Three of the nitrides, including the worst miss, had an amorphous layer at the interface, which the calculation lacks, but it fails without them too. SiGe and interface energies are unchecked. So these values are this method's, and aren't known to be a real contact's.", "properties": {}}, "notes": ["every interface is clean and at 0 K; the search lets the outer 3 to 4 Å of each crystal mix, which for a reactive metal can take up most or all of the contact, as that may be only 11 Å thick", "the search is short and can miss the lowest arrangement, and the barriers have no image lowering or band bending", "the k-mesh is shifted to leave out the zone's centre, so states at a band's very edge aren't sampled; a negative barrier means that the Fermi level lies in the band, and its size is rough", "VASP supplied the band edges' small steps from the k-mesh to the true extrema, and the spin–orbit shift"], "electron_barrier_eV": 0.69, "hole_barrier_eV": 0.43, "hse06_band_gap_eV": 1.12, "interface_energy_J_per_m2": 0.91, "interface_energy_with_no_reservoir_J_per_m2": 0.92, "values_are": "means over the cells", "cells_without_a_result": 0, "barrier_standard_error_eV": 0.08, "barrier_standard_error_is": "from the 0.14 eV by which such a contact's cells usually scatter", "chemical_potentials_against_the_elements_eV": {"Si": 0.0, "Au": -0.47, "In": -0.23}, "cells": [{"contact_face": "(110)", "contact_strains_percent": [1.4, 1.4], "area_angstrom2": 62.8, "formula": "Au12In24Si78", "electron_barrier_eV": 0.7, "hole_barrier_eV": 0.42, "interface_energy_J_per_m2": 0.86, "k_mesh": [4, 4, 1], "largest_force_eV_per_angstrom": 0.075, "relaxation_settled": true, "thickest_mixed_layer_angstrom": 0.0, "contact_atoms": 36, "contact_atoms_over_3.6_angstrom_from_the_semiconductors": 24, "structure_from_the_learned_potential": {"lattice_angstrom": [[3.846, 5.44, 0.0], [-7.693, 5.44, 0.0], [-3.72, 1.401, 39.047]], "species": ["In", "In", "Au", "In", "In", "Au", "Au", "Au", "In", "In", "In", "In", "Si", "Si", "Si", "Si", "Si", "Si", "Si", "Si", "Si", "Si", "Si", "Si", "Si", "Si", "Si", "Si", "Si", "Si", "Si", "Si", "Si", "Si", "Si", "Si", "Si", "Si", "Si", "Si", "Si", "Si", "Si", "Si", "Si", "Si", "Si", "Si", "Si", "Si", "Si", "Si", "Si", "Si", "Si", "Si", "Si", "Si", "Si", "Si", "Si", "Si", "Si", "Si", "Si", "Si", "Si", "Si", "Si", "Si", "Si", "Si", "Si", "Si", "Si", "Si", "Si", "Si", "Si", "Si", "Si", "Si", "Si", "Si", "Si", "Si", "Si", "Si", "Si", "Si", "In", "Au", "In", "In", "Au", "In", "In", "Au", "In", "Au", "In", "In", "In", "In", "In", "In", "Au", "Au", "In", "In", "In", "In", "Au", "Au"], "cartesian_positions_angstrom": [[0.052, 0.77, -16.271], [-1.928, 6.047, -16.283], [-0.938, 3.41, -16.068], [2.108, 3.434, -15.984], [-3.996, 3.38, -15.997], [-4.788, 6.126, -15.93], [3.17, 4.982, -13.884], [-1.221, 7.28, -13.896], [-2.116, 1.998, -13.935], [0.22, 4.823, -13.932], [-6.211, 6.558, -13.475], [-3.367, 5.692, -13.481], [-1.885, 8.19, -11.7], [-3.863, 9.506, -11.695], [-1.916, 2.768, -11.46], [0.015, 4.052, -11.459], [-5.768, 8.14, -11.434], [-3.825, 4.118, -11.436], [-3.849, 10.825, -9.692], [-1.902, 6.87, -9.698], [1.944, 6.776, -9.618], [-0.002, 5.479, -9.616], [-5.782, 6.759, -9.557], [-3.815, 5.495, -9.556], [-1.907, 8.18, -7.726], [-3.85, 9.51, -7.724], [-1.906, 2.713, -7.696], [-0.003, 4.1, -7.695], [1.909, 2.722, -7.676], [-3.819, 4.088, -7.678], [-1.918, 6.817, -5.788], [-5.772, 6.796, -5.762], [-1.914, 1.357, -5.769], [-3.837, 5.448, -5.76], [0.002, -0.012, -5.784], [-0.002, 5.449, -5.766], [-3.846, 4.08, -3.846], [-3.846, 9.519, -3.846], [0.0, 4.08, -3.846], [-1.923, 8.159, -3.846], [1.923, 2.72, -3.846], [-1.923, 2.72, -3.846], [-1.923, 6.8, -1.923], [-5.77, 6.8, -1.923], [-1.923, 1.36, -1.923], [-3.846, 5.44, -1.923], [0.0, 0.0, -1.923], [0.0, 5.44, -1.923], [-3.846, 4.08, 0.0], [-3.846, 9.519, 0.0], [0.0, 4.08, 0.0], [-1.923, 8.159, 0.0], [1.923, 2.72, 0.0], [-1.923, 2.72, 0.0], [-1.923, 6.8, 1.923], [-5.77, 6.8, 1.923], [-1.923, 1.36, 1.923], [-3.846, 5.44, 1.923], [0.0, 0.0, 1.923], [0.0, 5.44, 1.923], [-3.846, 4.08, 3.846], [-3.846, 9.519, 3.846], [0.0, 4.08, 3.846], [-1.923, 8.159, 3.846], [1.923, 2.72, 3.846], [-1.923, 2.72, 3.846], [-1.931, 6.794, 5.776], [-5.771, 6.798, 5.769], [-1.927, 1.363, 5.777], [-3.854, 5.43, 5.775], [-0.004, 0.002, 5.767], [-0.004, 5.442, 5.763], [-0.005, 4.078, 7.678], [-3.844, 9.52, 7.687], [1.922, 2.725, 7.689], [-3.866, 4.064, 7.701], [-1.93, 2.719, 7.713], [-1.941, 8.136, 7.719], [-0.008, 5.449, 9.584], [-7.682, 5.454, 9.597], [-5.774, 6.812, 9.619], [-3.882, 5.421, 9.628], [1.932, 6.786, 9.639], [-1.956, 6.765, 9.654], [-0.017, 4.077, 11.48], [1.931, 2.778, 11.497], [-3.848, 9.532, 11.491], [-3.91, 3.961, 11.465], [-1.932, 2.696, 11.573], [-2.009, 8.071, 11.617], [0.042, 5.814, 13.458], [-2.414, 7.063, 13.813], [-5.458, 7.176, 13.874], [-3.706, 10.598, 13.888], [-1.625, 2.057, 13.915], [-3.509, 4.38, 13.996], [0.018, 3.309, 15.85], [-4.684, 8.916, 15.971], [-1.666, 8.933, 16.0], [-0.762, 6.069, 16.166], [2.006, 6.089, 16.253], [-3.586, 6.287, 16.329], [0.152, 7.557, 18.389], [-3.657, 10.254, 18.299], [-5.652, 7.562, 18.322], [-1.766, 4.691, 18.399], [-4.682, 4.798, 18.421], [-0.759, 2.081, 18.43], [-3.652, 6.166, 20.68], [0.156, 3.466, 20.734], [2.086, 6.157, 20.705], [-1.83, 8.893, 20.7], [-4.636, 8.923, 20.586], [-0.829, 6.139, 20.615]]}, "structure_relaxed_in_r2scan": {"lattice_angstrom": [[3.846, 5.44, 0.0], [-7.693, 5.44, 0.0], [-3.746, 1.387, 38.931]], "species": ["In", "In", "Au", "In", "In", "Au", "Au", "Au", "In", "In", "In", "In", "Si", "Si", "Si", "Si", "Si", "Si", "Si", "Si", "Si", "Si", "Si", "Si", "Si", "Si", "Si", "Si", "Si", "Si", "Si", "Si", "Si", "Si", "Si", "Si", "Si", "Si", "Si", "Si", "Si", "Si", "Si", "Si", "Si", "Si", "Si", "Si", "Si", "Si", "Si", "Si", "Si", "Si", "Si", "Si", "Si", "Si", "Si", "Si", "Si", "Si", "Si", "Si", "Si", "Si", "Si", "Si", "Si", "Si", "Si", "Si", "Si", "Si", "Si", "Si", "Si", "Si", "Si", "Si", "Si", "Si", "Si", "Si", "Si", "Si", "Si", "Si", "Si", "Si", "In", "Au", "In", "In", "Au", "In", "In", "Au", "In", "Au", "In", "In", "In", "In", "In", "In", "Au", "Au", "In", "In", "In", "In", "Au", "Au"], "cartesian_positions_angstrom": [[0.064, 0.811, -16.222], [-1.913, 6.014, -16.248], [-0.966, 3.408, -16.104], [2.038, 3.429, -15.97], [-3.942, 3.423, -15.97], [-4.782, 6.151, -15.928], [3.136, 5.001, -13.82], [-1.204, 7.272, -13.836], [-2.094, 2.02, -13.967], [0.202, 4.794, -13.954], [-6.224, 6.578, -13.494], [-3.36, 5.643, -13.512], [-1.887, 8.208, -11.681], [-3.872, 9.483, -11.681], [-1.928, 2.761, -11.466], [0.007, 4.041, -11.465], [-5.782, 8.126, -11.428], [-3.825, 4.125, -11.425], [-3.853, 10.813, -9.687], [-1.903, 6.872, -9.69], [1.941, 6.765, -9.62], [-0.01, 5.475, -9.618], [-5.791, 6.747, -9.552], [-3.814, 5.502, -9.549], [-1.908, 8.178, -7.727], [-3.854, 9.503, -7.727], [-1.908, 2.705, -7.701], [-0.008, 4.095, -7.701], [1.903, 2.717, -7.679], [-3.818, 4.085, -7.68], [-1.917, 6.816, -5.788], [-5.773, 6.795, -5.763], [-1.917, 1.356, -5.77], [-3.838, 5.445, -5.763], [-0.001, -0.015, -5.788], [-0.002, 5.444, -5.77], [-3.846, 4.08, -3.846], [-3.846, 9.519, -3.846], [0.0, 4.08, -3.846], [-1.923, 8.159, -3.846], [1.923, 2.72, -3.846], [-1.923, 2.72, -3.846], [-1.923, 6.8, -1.923], [-5.77, 6.8, -1.923], [-1.923, 1.36, -1.923], [-3.846, 5.44, -1.923], [0.0, 0.0, -1.923], [0.0, 5.44, -1.923], [-3.846, 4.08, 0.0], [-3.846, 9.519, 0.0], [0.0, 4.08, 0.0], [-1.923, 8.159, 0.0], [1.923, 2.72, 0.0], [-1.923, 2.72, 0.0], [-1.923, 6.8, 1.923], [-5.77, 6.8, 1.923], [-1.923, 1.36, 1.923], [-3.846, 5.44, 1.923], [0.0, 0.0, 1.923], [0.0, 5.44, 1.923], [-3.846, 4.08, 3.846], [-3.846, 9.519, 3.846], [0.0, 4.08, 3.846], [-1.923, 8.159, 3.846], [1.923, 2.72, 3.846], [-1.923, 2.72, 3.846], [-1.93, 6.801, 5.782], [-5.768, 6.803, 5.772], [-1.926, 1.368, 5.783], [-3.852, 5.433, 5.777], [-0.001, 0.005, 5.769], [-0.004, 5.444, 5.764], [-0.0, 4.082, 7.68], [-3.842, 9.528, 7.693], [1.927, 2.73, 7.695], [-3.862, 4.074, 7.708], [-1.928, 2.725, 7.72], [-1.938, 8.147, 7.725], [0.001, 5.46, 9.577], [-7.678, 5.464, 9.603], [-5.772, 6.826, 9.626], [-3.878, 5.441, 9.627], [1.939, 6.795, 9.64], [-1.946, 6.773, 9.65], [-0.002, 4.099, 11.482], [1.927, 2.795, 11.511], [-3.84, 9.543, 11.498], [-3.91, 3.962, 11.448], [-1.922, 2.734, 11.563], [-2.006, 8.088, 11.609], [0.047, 5.816, 13.456], [-2.401, 7.071, 13.777], [-5.414, 7.198, 13.882], [-3.676, 10.551, 13.927], [-1.601, 2.023, 13.87], [-3.554, 4.45, 13.975], [0.08, 3.296, 15.864], [-4.676, 8.901, 16.014], [-1.663, 8.881, 15.99], [-0.767, 6.041, 16.126], [2.019, 6.074, 16.236], [-3.577, 6.3, 16.325], [0.14, 7.538, 18.392], [-3.651, 10.263, 18.324], [-5.69, 7.52, 18.338], [-1.748, 4.691, 18.396], [-4.658, 4.786, 18.372], [-0.793, 2.074, 18.366], [-3.623, 6.156, 20.594], [0.133, 3.472, 20.663], [2.067, 6.132, 20.63], [-1.87, 8.845, 20.593], [-4.686, 8.896, 20.585], [-0.808, 6.135, 20.633]]}}, {"contact_face": "(110)", "contact_strains_percent": [-4.4, -4.4], "area_angstrom2": 83.7, "formula": "Au17In34Si104", "electron_barrier_eV": 0.67, "hole_barrier_eV": 0.45, "interface_energy_J_per_m2": 0.93, "k_mesh": [4, 4, 1], "largest_force_eV_per_angstrom": 0.085, "relaxation_settled": true, "thickest_mixed_layer_angstrom": 0.0, "contact_atoms": 51, "contact_atoms_over_3.6_angstrom_from_the_semiconductors": 36, "structure_from_the_learned_potential": {"lattice_angstrom": [[7.693, 0.0, 0.0], [0.0, 10.879, 0.0], [-0.358, 4.449, 39.777]], "species": ["In", "In", "In", "In", "In", "Au", "In", "Au", "Au", "In", "In", "Au", "Au", "In", "In", "In", "Au", "Si", "Si", "Si", "Si", "Si", "Si", "Si", "Si", "Si", "Si", "Si", "Si", "Si", "Si", "Si", "Si", "Si", "Si", "Si", "Si", "Si", "Si", "Si", "Si", "Si", "Si", "Si", "Si", "Si", "Si", "Si", "Si", "Si", "Si", "Si", "Si", "Si", "Si", "Si", "Si", "Si", "Si", "Si", "Si", "Si", "Si", "Si", "Si", "Si", "Si", "Si", "Si", "Si", "Si", "Si", "Si", "Si", "Si", "Si", "Si", "Si", "Si", "Si", "Si", "Si", "Si", "Si", "Si", "Si", "Si", "Si", "Si", "Si", "Si", "Si", "Si", "Si", "Si", "Si", "Si", "Si", "Si", "Si", "Si", "Si", "Si", "Si", "Si", "Si", "Si", "Si", "Si", "Si", "Si", "Si", "Si", "Si", "Si", "Si", "Si", "Si", "Si", "Si", "Si", "In", "In", "In", "In", "Au", "Au", "In", "In", "Au", "Au", "In", "In", "Au", "In", "In", "In", "In", "In", "In", "In", "In", "In", "Au", "Au", "Au", "In", "In", "In", "In", "In", "In", "Au", "Au", "Au"], "cartesian_positions_angstrom": [[5.754, 5.36, -16.534], [0.572, 1.402, -16.328], [2.812, 9.081, -16.385], [5.351, 10.784, -16.3], [3.03, 3.549, -16.148], [5.742, 2.642, -16.216], [0.62, 6.771, -16.128], [0.067, 9.476, -16.142], [3.322, 6.376, -15.958], [5.654, 7.974, -14.69], [7.643, 4.061, -14.514], [1.925, 2.189, -13.996], [3.887, 10.094, -14.003], [4.719, 1.811, -13.746], [1.09, 10.481, -13.718], [2.969, 6.146, -13.253], [6.782, 6.156, -12.922], [1.849, 2.864, -11.65], [3.943, 9.392, -11.671], [5.917, 8.035, -11.567], [5.655, 2.868, -11.539], [0.146, 9.391, -11.535], [7.576, 4.228, -11.545], [3.744, 4.26, -11.489], [2.049, 7.989, -11.504], [1.934, 1.391, -9.764], [3.859, 10.859, -9.769], [5.764, 1.366, -9.709], [0.028, 0.008, -9.701], [5.792, 6.826, -9.542], [7.683, 5.447, -9.53], [3.861, 5.48, -9.512], [1.927, 6.782, -9.52], [1.953, 2.682, -7.748], [3.832, 9.567, -7.752], [5.788, 2.673, -7.716], [7.689, 9.574, -7.714], [5.762, 8.219, -7.668], [1.909, 8.204, -7.669], [3.875, 4.045, -7.671], [0.021, 4.03, -7.672], [5.773, 6.808, -5.773], [5.771, 1.352, -5.769], [1.927, 6.806, -5.768], [1.932, 1.364, -5.785], [0.006, 0.012, -5.767], [0.004, 5.434, -5.773], [3.845, -0.0, -5.786], [3.851, 5.436, -5.768], [0.0, 9.519, -3.846], [0.0, 4.08, -3.846], [3.846, 9.519, -3.846], [3.846, 4.08, -3.846], [1.923, 2.72, -3.846], [1.923, 8.159, -3.846], [5.77, 2.72, -3.846], [5.77, 8.159, -3.846], [1.923, 1.36, -1.923], [1.923, 6.8, -1.923], [5.77, 1.36, -1.923], [5.77, 6.8, -1.923], [3.846, 5.44, -1.923], [3.846, 0.0, -1.923], [0.0, 5.44, -1.923], [0.0, 0.0, -1.923], [3.846, 4.08, 0.0], [3.846, 9.519, 0.0], [0.0, 4.08, 0.0], [0.0, 9.519, 0.0], [5.77, 8.159, 0.0], [5.77, 2.72, 0.0], [1.923, 8.159, 0.0], [1.923, 2.72, 0.0], [5.77, 6.8, 1.923], [5.77, 1.36, 1.923], [1.923, 6.8, 1.923], [1.923, 1.36, 1.923], [0.0, 0.0, 1.923], [0.0, 5.44, 1.923], [3.846, 0.0, 1.923], [3.846, 5.44, 1.923], [0.0, 9.519, 3.846], [0.0, 4.08, 3.846], [3.846, 9.519, 3.846], [3.846, 4.08, 3.846], [1.923, 2.72, 3.846], [1.923, 8.159, 3.846], [5.77, 2.72, 3.846], [5.77, 8.159, 3.846], [1.92, 1.357, 5.786], [1.927, 6.802, 5.769], [5.766, 1.359, 5.76], [5.76, 6.796, 5.781], [3.836, 5.435, 5.773], [3.844, -0.01, 5.785], [0.002, 5.448, 5.773], [-0.004, -0.009, 5.768], [5.76, 2.758, 7.651], [-0.001, 9.474, 7.663], [3.818, 4.089, 7.707], [1.934, 8.137, 7.708], [0.001, 4.095, 7.701], [3.85, 9.516, 7.724], [1.904, 2.71, 7.727], [5.759, 8.125, 7.732], [5.801, 1.38, 9.526], [7.663, 10.846, 9.548], [3.861, 0.057, 9.621], [3.823, 5.412, 9.673], [1.885, 1.331, 9.662], [0.002, 5.422, 9.66], [1.903, 6.81, 9.67], [5.755, 6.754, 9.679], [3.858, 3.861, 11.46], [1.848, 8.362, 11.462], [5.864, 2.63, 11.502], [7.528, 9.593, 11.517], [3.858, 9.593, 11.543], [0.042, 4.08, 11.602], [5.701, 8.12, 11.587], [1.891, 2.613, 11.659], [6.277, 0.517, 13.082], [4.311, 4.744, 13.811], [2.501, 7.5, 13.792], [7.549, 5.638, 13.802], [5.328, 7.297, 13.869], [3.856, 10.2, 13.933], [2.065, 1.563, 14.158], [6.425, 3.07, 15.459], [7.412, 0.505, 15.591], [3.706, 3.198, 16.016], [6.559, 8.597, 15.919], [1.927, 9.761, 15.978], [1.214, 7.043, 16.17], [1.246, 4.27, 16.195], [4.591, 0.57, 16.296], [4.034, 6.331, 16.297], [5.486, 9.712, 18.586], [0.094, 6.188, 18.58], [2.656, 2.491, 18.559], [2.545, 7.9, 18.664], [5.092, 4.2, 18.457], [0.177, 0.63, 18.384], [5.18, 6.987, 18.685], [0.002, 3.389, 18.535], [2.836, 10.621, 18.559], [1.64, 9.804, 21.126], [4.029, 6.184, 21.13], [6.515, 2.539, 20.987], [6.524, 7.882, 21.03], [1.24, 4.263, 20.957], [4.012, 0.66, 21.032], [1.429, 7.031, 21.153], [3.878, 3.424, 20.982], [6.744, 10.687, 20.902]]}, "structure_relaxed_in_r2scan": {"lattice_angstrom": [[7.693, 0.0, 0.0], [0.0, 10.879, 0.0], [-0.399, 4.4, 39.781]], "species": ["In", "In", "In", "In", "In", "Au", "In", "Au", "Au", "In", "In", "Au", "Au", "In", "In", "In", "Au", "Si", "Si", "Si", "Si", "Si", "Si", "Si", "Si", "Si", "Si", "Si", "Si", "Si", "Si", "Si", "Si", "Si", "Si", "Si", "Si", "Si", "Si", "Si", "Si", "Si", "Si", "Si", "Si", "Si", "Si", "Si", "Si", "Si", "Si", "Si", "Si", "Si", "Si", "Si", "Si", "Si", "Si", "Si", "Si", "Si", "Si", "Si", "Si", "Si", "Si", "Si", "Si", "Si", "Si", "Si", "Si", "Si", "Si", "Si", "Si", "Si", "Si", "Si", "Si", "Si", "Si", "Si", "Si", "Si", "Si", "Si", "Si", "Si", "Si", "Si", "Si", "Si", "Si", "Si", "Si", "Si", "Si", "Si", "Si", "Si", "Si", "Si", "Si", "Si", "Si", "Si", "Si", "Si", "Si", "Si", "Si", "Si", "Si", "Si", "Si", "Si", "Si", "Si", "Si", "In", "In", "In", "In", "Au", "Au", "In", "In", "Au", "Au", "In", "In", "Au", "In", "In", "In", "In", "In", "In", "In", "In", "In", "Au", "Au", "Au", "In", "In", "In", "In", "In", "In", "Au", "Au", "Au"], "cartesian_positions_angstrom": [[5.755, 5.386, -16.447], [0.633, 1.442, -16.37], [2.866, 9.078, -16.42], [5.367, 10.802, -16.305], [3.041, 3.556, -16.164], [5.754, 2.654, -16.286], [0.576, 6.806, -15.999], [0.127, 9.558, -16.145], [3.28, 6.364, -15.996], [5.617, 8.0, -14.668], [7.556, 3.916, -14.43], [1.961, 2.209, -13.984], [3.904, 10.12, -13.983], [4.76, 1.849, -13.792], [1.084, 10.501, -13.691], [2.975, 6.144, -13.263], [6.849, 6.157, -12.97], [1.823, 2.872, -11.632], [3.936, 9.351, -11.675], [5.916, 7.997, -11.566], [5.652, 2.876, -11.543], [0.125, 9.371, -11.537], [7.562, 4.245, -11.501], [3.727, 4.254, -11.517], [2.028, 7.965, -11.52], [1.924, 1.379, -9.763], [3.854, 10.847, -9.781], [5.757, 1.357, -9.717], [0.02, -0.005, -9.703], [5.779, 6.812, -9.536], [7.68, 5.458, -9.504], [3.85, 5.46, -9.517], [1.93, 6.784, -9.515], [1.946, 2.674, -7.749], [3.831, 9.569, -7.755], [5.781, 2.668, -7.725], [7.683, 9.568, -7.716], [5.756, 8.216, -7.672], [1.911, 8.207, -7.67], [3.868, 4.037, -7.672], [0.015, 4.024, -7.668], [5.77, 6.806, -5.776], [5.769, 1.353, -5.772], [1.925, 6.806, -5.772], [1.929, 1.362, -5.783], [0.003, 0.009, -5.768], [0.004, 5.434, -5.773], [3.844, 0.001, -5.786], [3.849, 5.433, -5.771], [0.0, 9.519, -3.846], [0.0, 4.08, -3.846], [3.846, 9.519, -3.846], [3.846, 4.08, -3.846], [1.923, 2.72, -3.846], [1.923, 8.159, -3.846], [5.77, 2.72, -3.846], [5.77, 8.159, -3.846], [1.923, 1.36, -1.923], [1.923, 6.8, -1.923], [5.77, 1.36, -1.923], [5.77, 6.8, -1.923], [3.846, 5.44, -1.923], [3.846, 0.0, -1.923], [0.0, 5.44, -1.923], [0.0, 0.0, -1.923], [3.846, 4.08, 0.0], [3.846, 9.519, 0.0], [0.0, 4.08, 0.0], [0.0, 9.519, 0.0], [5.77, 8.159, 0.0], [5.77, 2.72, 0.0], [1.923, 8.159, 0.0], [1.923, 2.72, 0.0], [5.77, 6.8, 1.923], [5.77, 1.36, 1.923], [1.923, 6.8, 1.923], [1.923, 1.36, 1.923], [0.0, 0.0, 1.923], [0.0, 5.44, 1.923], [3.846, 0.0, 1.923], [3.846, 5.44, 1.923], [0.0, 9.519, 3.846], [0.0, 4.08, 3.846], [3.846, 9.519, 3.846], [3.846, 4.08, 3.846], [1.923, 2.72, 3.846], [1.923, 8.159, 3.846], [5.77, 2.72, 3.846], [5.77, 8.159, 3.846], [1.92, 1.358, 5.787], [1.93, 6.806, 5.772], [5.767, 1.364, 5.766], [5.761, 6.799, 5.782], [3.838, 5.438, 5.77], [3.846, -0.005, 5.783], [0.006, 5.453, 5.772], [-0.004, -0.006, 5.769], [5.768, 2.772, 7.655], [-0.001, 9.48, 7.668], [3.818, 4.094, 7.704], [1.938, 8.149, 7.711], [0.009, 4.108, 7.703], [3.854, 9.529, 7.728], [1.905, 2.715, 7.729], [5.759, 8.132, 7.735], [5.815, 1.4, 9.532], [7.666, 10.844, 9.557], [3.87, 0.08, 9.619], [3.827, 5.426, 9.661], [1.881, 1.337, 9.66], [0.006, 5.435, 9.662], [1.907, 6.824, 9.67], [5.759, 6.764, 9.68], [3.841, 3.858, 11.426], [1.875, 8.382, 11.469], [5.87, 2.652, 11.522], [7.54, 9.585, 11.529], [3.892, 9.613, 11.533], [0.055, 4.093, 11.598], [5.707, 8.125, 11.604], [1.879, 2.609, 11.658], [6.281, 0.514, 13.044], [4.284, 4.719, 13.772], [2.524, 7.55, 13.812], [7.591, 5.687, 13.762], [5.339, 7.246, 13.862], [3.825, 10.254, 13.921], [2.092, 1.638, 14.195], [6.43, 2.987, 15.257], [7.315, 0.368, 15.578], [3.768, 3.261, 16.062], [6.503, 8.508, 16.022], [1.907, 9.759, 15.977], [1.222, 6.999, 16.167], [1.218, 4.206, 16.161], [4.507, 0.602, 16.357], [4.051, 6.256, 16.263], [5.451, 9.786, 18.681], [0.115, 6.141, 18.588], [2.693, 2.467, 18.552], [2.567, 7.862, 18.62], [5.145, 4.22, 18.442], [0.146, 0.61, 18.401], [5.23, 7.05, 18.608], [0.043, 3.349, 18.556], [2.788, 10.584, 18.603], [1.594, 9.791, 21.116], [4.053, 6.178, 21.062], [6.539, 2.514, 20.986], [6.539, 7.89, 21.012], [1.265, 4.252, 20.948], [3.977, 0.659, 21.067], [1.437, 7.017, 21.103], [3.915, 3.428, 20.937], [6.704, 10.68, 21.028]]}}, {"contact_face": "(111)", "contact_strains_percent": [-4.4, -6.3], "area_angstrom2": 83.7, "formula": "Au21In41Si104", "electron_barrier_eV": 0.71, "hole_barrier_eV": 0.41, "interface_energy_J_per_m2": 0.95, "k_mesh": [4, 4, 1], "largest_force_eV_per_angstrom": 0.049, "relaxation_settled": true, "thickest_mixed_layer_angstrom": 0.0, "contact_atoms": 62, "contact_atoms_over_3.6_angstrom_from_the_semiconductors": 47, "structure_from_the_learned_potential": {"lattice_angstrom": [[-7.693, 0.0, 0.0], [-3.846, -10.879, 0.0], [0.081, -2.085, 43.045]], "species": ["In", "In", "In", "In", "In", "Au", "Au", "Au", "Au", "In", "Au", "In", "In", "In", "In", "In", "Si", "Si", "Si", "Si", "Si", "Si", "Si", "Si", "Si", "Si", "Si", "Si", "Si", "Si", "Si", "Si", "Si", "Si", "Si", "Si", "Si", "Si", "Si", "Si", "Si", "Si", "Si", "Si", "Si", "Si", "Si", "Si", "Si", "Si", "Si", "Si", "Si", "Si", "Si", "Si", "Si", "Si", "Si", "Si", "Si", "Si", "Si", "Si", "Si", "Si", "Si", "Si", "Si", "Si", "Si", "Si", "Si", "Si", "Si", "Si", "Si", "Si", "Si", "Si", "Si", "Si", "Si", "Si", "Si", "Si", "Si", "Si", "Si", "Si", "Si", "Si", "Si", "Si", "Si", "Si", "Si", "Si", "Si", "Si", "Si", "Si", "Si", "Si", "Si", "Si", "Si", "Si", "Si", "Si", "Si", "Si", "Si", "Si", "Si", "Si", "Si", "Si", "Si", "Si", "In", "In", "Au", "In", "In", "In", "Au", "Au", "Au", "Au", "Au", "In", "In", "In", "In", "In", "In", "In", "In", "In", "In", "Au", "Au", "Au", "Au", "Au", "In", "In", "In", "In", "In", "In", "In", "In", "In", "In", "Au", "Au", "Au", "Au", "Au", "In", "In", "In", "In", "In"], "cartesian_positions_angstrom": [[-10.715, -9.372, -16.743], [-6.984, -7.423, -16.468], [-3.073, -4.648, -16.428], [-7.537, -2.878, -16.069], [-2.924, -1.135, -15.842], [-5.864, -5.061, -15.603], [-5.65, -0.782, -15.56], [-9.576, -7.053, -15.623], [-5.469, -9.483, -15.466], [-4.29, -6.85, -14.243], [-2.021, -3.365, -14.091], [-0.193, -0.507, -13.979], [-4.87, -3.075, -13.995], [-9.336, -9.276, -13.96], [-8.014, -5.532, -13.825], [-6.714, -10.115, -13.068], [-1.887, -2.745, -11.683], [-3.916, -6.955, -11.617], [-5.643, -2.528, -11.554], [-7.678, -1.363, -11.515], [-7.725, -6.804, -11.519], [-9.629, -8.201, -11.525], [-3.674, -1.222, -11.437], [-5.865, -8.234, -11.421], [-1.935, -4.09, -9.733], [-3.855, -5.465, -9.744], [-5.73, -4.039, -9.718], [-7.679, -5.394, -9.657], [-3.852, -10.859, -9.605], [-9.599, -9.538, -9.599], [-5.771, -9.501, -9.483], [-3.813, 0.018, -9.484], [-1.932, -2.752, -7.748], [-3.829, -6.762, -7.738], [-5.768, -2.745, -7.72], [-7.677, -6.76, -7.713], [-9.603, -8.134, -7.706], [-7.696, -1.385, -7.715], [-5.749, -8.111, -7.629], [-3.848, -1.392, -7.642], [-9.615, -9.511, -5.781], [-5.761, -9.522, -5.751], [-5.769, -4.084, -5.778], [-1.917, -4.075, -5.786], [-7.694, -5.435, -5.768], [-3.838, -5.433, -5.784], [-3.846, 0.003, -5.753], [0.004, -0.012, -5.784], [-7.693, -6.8, -3.846], [-3.846, -6.8, -3.846], [-3.846, -1.36, -3.846], [-7.693, -1.36, -3.846], [-5.77, -2.72, -3.846], [-1.923, -2.72, -3.846], [-5.77, -8.159, -3.846], [-9.616, -8.159, -3.846], [-5.77, -4.08, -1.923], [-1.923, -4.08, -1.923], [-5.77, -9.519, -1.923], [-9.616, -9.519, -1.923], [-3.846, 0.0, -1.923], [0.0, 0.0, -1.923], [-3.846, -5.44, -1.923], [-7.693, -5.44, -1.923], [-3.846, -1.36, 0.0], [-7.693, -1.36, 0.0], [-3.846, -6.8, 0.0], [-7.693, -6.8, 0.0], [-5.77, -8.159, 0.0], [-9.616, -8.159, 0.0], [-1.923, -2.72, 0.0], [-5.77, -2.72, 0.0], [-5.77, -9.519, 1.923], [-9.616, -9.519, 1.923], [-1.923, -4.08, 1.923], [-5.77, -4.08, 1.923], [-3.846, -5.44, 1.923], [-7.693, -5.44, 1.923], [0.0, 0.0, 1.923], [-3.846, 0.0, 1.923], [-3.846, -6.8, 3.846], [-7.693, -6.8, 3.846], [-7.693, -1.36, 3.846], [-3.846, -1.36, 3.846], [-1.923, -2.72, 3.846], [-5.77, -2.72, 3.846], [-9.616, -8.159, 3.846], [-5.77, -8.159, 3.846], [-1.926, -4.076, 5.777], [-5.772, -4.08, 5.78], [-9.62, -9.518, 5.783], [-5.772, -9.525, 5.766], [-0.001, -0.005, 5.771], [-3.853, -0.004, 5.774], [-7.698, -5.437, 5.766], [-3.849, -5.438, 5.773], [-7.704, -6.802, 7.681], [-3.855, -1.366, 7.7], [-7.69, -1.365, 7.694], [-3.853, -6.802, 7.695], [-5.778, -8.164, 7.686], [-1.929, -2.722, 7.712], [-9.626, -8.162, 7.721], [-5.772, -2.736, 7.725], [-7.715, -10.868, 9.606], [-7.712, -5.431, 9.591], [-11.53, -10.868, 9.604], [-5.78, -9.545, 9.594], [-3.854, -5.453, 9.629], [-1.945, -4.088, 9.646], [-5.778, -4.114, 9.658], [-9.608, -9.51, 9.668], [-7.704, -1.421, 11.449], [-7.68, -6.787, 11.482], [-3.825, -6.888, 11.483], [-5.786, -8.175, 11.483], [-3.922, -1.321, 11.522], [-1.987, -2.662, 11.514], [-5.784, -2.775, 11.592], [-9.569, -8.196, 11.638], [-7.255, -5.474, 13.733], [-7.089, -0.439, 13.777], [-4.229, -0.588, 13.848], [-6.38, -9.264, 13.809], [-3.373, -6.478, 14.003], [-2.642, -2.919, 14.06], [-5.602, -3.31, 14.012], [-9.494, -8.931, 13.987], [-1.603, -0.53, 15.485], [-5.666, -7.08, 15.491], [-9.346, -4.996, 15.552], [-7.673, -2.779, 16.014], [-8.318, -7.513, 16.17], [-3.865, -9.136, 16.098], [-4.481, -4.615, 16.285], [-4.323, -0.377, 16.528], [-9.352, -4.826, 18.25], [-5.663, -2.564, 18.202], [-1.636, -0.393, 18.247], [-9.567, -9.097, 18.333], [-5.679, -7.104, 18.239], [-8.164, -6.993, 19.512], [-4.304, -4.829, 19.171], [-8.145, -2.608, 19.398], [-4.293, -0.402, 19.376], [-4.345, -9.13, 19.601], [-3.033, -2.651, 20.389], [-6.842, -0.438, 20.575], [-6.872, -9.16, 20.645], [-3.032, -6.908, 20.56], [-6.801, -4.806, 20.464], [-8.182, -6.984, 22.46], [-4.35, -4.823, 22.276], [-8.119, -2.645, 22.311], [-4.327, -0.428, 22.365], [-4.287, -9.069, 22.529], [-6.822, -9.206, 23.627], [-3.01, -6.818, 23.663], [-6.851, -4.79, 23.47], [-3.018, -2.643, 23.261], [-6.855, -0.482, 23.491], [-9.359, -4.565, 24.717], [-5.389, -2.794, 24.704], [-1.767, -0.678, 24.7], [-9.427, -9.09, 24.625], [-5.638, -6.914, 24.719]]}, "structure_relaxed_in_r2scan": {"lattice_angstrom": [[-7.693, 0.0, 0.0], [-3.846, -10.879, 0.0], [0.221, -2.126, 43.037]], "species": ["In", "In", "In", "In", "In", "Au", "Au", "Au", "Au", "In", "Au", "In", "In", "In", "In", "In", "Si", "Si", "Si", "Si", "Si", "Si", "Si", "Si", "Si", "Si", "Si", "Si", "Si", "Si", "Si", "Si", "Si", "Si", "Si", "Si", "Si", "Si", "Si", "Si", "Si", "Si", "Si", "Si", "Si", "Si", "Si", "Si", "Si", "Si", "Si", "Si", "Si", "Si", "Si", "Si", "Si", "Si", "Si", "Si", "Si", "Si", "Si", "Si", "Si", "Si", "Si", "Si", "Si", "Si", "Si", "Si", "Si", "Si", "Si", "Si", "Si", "Si", "Si", "Si", "Si", "Si", "Si", "Si", "Si", "Si", "Si", "Si", "Si", "Si", "Si", "Si", "Si", "Si", "Si", "Si", "Si", "Si", "Si", "Si", "Si", "Si", "Si", "Si", "Si", "Si", "Si", "Si", "Si", "Si", "Si", "Si", "Si", "Si", "Si", "Si", "Si", "Si", "Si", "Si", "In", "In", "Au", "In", "In", "In", "Au", "Au", "Au", "Au", "Au", "In", "In", "In", "In", "In", "In", "In", "In", "In", "In", "Au", "Au", "Au", "Au", "Au", "In", "In", "In", "In", "In", "In", "In", "In", "In", "In", "Au", "Au", "Au", "Au", "Au", "In", "In", "In", "In", "In"], "cartesian_positions_angstrom": [[-10.742, -9.365, -16.715], [-7.005, -7.39, -16.506], [-3.106, -4.65, -16.404], [-7.545, -2.842, -16.057], [-2.889, -1.151, -15.816], [-5.893, -5.068, -15.592], [-5.623, -0.757, -15.592], [-9.599, -7.032, -15.659], [-5.504, -9.497, -15.473], [-4.279, -6.814, -14.224], [-2.04, -3.395, -14.058], [-0.126, -0.448, -13.956], [-4.918, -3.082, -14.005], [-9.267, -9.228, -13.977], [-8.022, -5.584, -13.813], [-6.666, -10.15, -13.038], [-1.878, -2.763, -11.665], [-3.916, -6.948, -11.606], [-5.65, -2.53, -11.558], [-7.684, -1.363, -11.515], [-7.742, -6.825, -11.503], [-9.638, -8.224, -11.53], [-3.667, -1.238, -11.465], [-5.869, -8.233, -11.427], [-1.935, -4.104, -9.719], [-3.86, -5.47, -9.736], [-5.73, -4.042, -9.719], [-7.677, -5.398, -9.654], [-3.854, -10.868, -9.605], [-9.596, -9.557, -9.605], [-5.77, -9.507, -9.483], [-3.805, 0.002, -9.501], [-1.933, -2.752, -7.749], [-3.827, -6.767, -7.736], [-5.769, -2.748, -7.726], [-7.676, -6.765, -7.714], [-9.602, -8.141, -7.717], [-7.698, -1.389, -7.715], [-5.748, -8.112, -7.63], [-3.85, -1.395, -7.644], [-9.616, -9.509, -5.785], [-5.761, -9.522, -5.754], [-5.769, -4.085, -5.78], [-1.918, -4.073, -5.787], [-7.695, -5.438, -5.77], [-3.835, -5.434, -5.784], [-3.846, 0.003, -5.758], [0.005, -0.014, -5.786], [-7.693, -6.8, -3.846], [-3.846, -6.8, -3.846], [-3.846, -1.36, -3.846], [-7.693, -1.36, -3.846], [-5.77, -2.72, -3.846], [-1.923, -2.72, -3.846], [-5.77, -8.159, -3.846], [-9.616, -8.159, -3.846], [-5.77, -4.08, -1.923], [-1.923, -4.08, -1.923], [-5.77, -9.519, -1.923], [-9.616, -9.519, -1.923], [-3.846, 0.0, -1.923], [0.0, 0.0, -1.923], [-3.846, -5.44, -1.923], [-7.693, -5.44, -1.923], [-3.846, -1.36, 0.0], [-7.693, -1.36, 0.0], [-3.846, -6.8, 0.0], [-7.693, -6.8, 0.0], [-5.77, -8.159, 0.0], [-9.616, -8.159, 0.0], [-1.923, -2.72, 0.0], [-5.77, -2.72, 0.0], [-5.77, -9.519, 1.923], [-9.616, -9.519, 1.923], [-1.923, -4.08, 1.923], [-5.77, -4.08, 1.923], [-3.846, -5.44, 1.923], [-7.693, -5.44, 1.923], [0.0, 0.0, 1.923], [-3.846, 0.0, 1.923], [-3.846, -6.8, 3.846], [-7.693, -6.8, 3.846], [-7.693, -1.36, 3.846], [-3.846, -1.36, 3.846], [-1.923, -2.72, 3.846], [-5.77, -2.72, 3.846], [-9.616, -8.159, 3.846], [-5.77, -8.159, 3.846], [-1.925, -4.074, 5.779], [-5.772, -4.078, 5.783], [-9.621, -9.518, 5.784], [-5.774, -9.523, 5.77], [-0.002, -0.004, 5.771], [-3.853, -0.004, 5.774], [-7.696, -5.439, 5.768], [-3.849, -5.438, 5.772], [-7.706, -6.804, 7.686], [-3.855, -1.368, 7.698], [-7.688, -1.36, 7.698], [-3.855, -6.8, 7.694], [-5.777, -8.162, 7.69], [-1.925, -2.719, 7.715], [-9.629, -8.155, 7.718], [-5.774, -2.732, 7.727], [-7.715, -10.864, 9.6], [-7.718, -5.441, 9.601], [-11.524, -10.863, 9.607], [-5.775, -9.542, 9.598], [-3.856, -5.444, 9.62], [-1.943, -4.084, 9.643], [-5.785, -4.118, 9.654], [-9.605, -9.505, 9.663], [-7.716, -1.411, 11.456], [-7.671, -6.792, 11.507], [-3.825, -6.851, 11.487], [-5.768, -8.168, 11.484], [-3.924, -1.318, 11.516], [-1.994, -2.662, 11.514], [-5.793, -2.757, 11.573], [-9.581, -8.169, 11.621], [-7.261, -5.451, 13.736], [-7.088, -0.477, 13.806], [-4.211, -0.555, 13.817], [-6.279, -9.284, 13.795], [-3.372, -6.478, 14.012], [-2.608, -2.886, 14.059], [-5.619, -3.287, 13.993], [-9.535, -8.943, 13.956], [-1.634, -0.529, 15.507], [-5.684, -7.076, 15.484], [-9.366, -4.966, 15.557], [-7.71, -2.755, 16.067], [-8.332, -7.492, 16.137], [-3.899, -9.147, 16.12], [-4.499, -4.62, 16.282], [-4.393, -0.285, 16.485], [-9.349, -4.842, 18.271], [-5.664, -2.577, 18.192], [-1.631, -0.41, 18.273], [-9.55, -9.062, 18.346], [-5.67, -7.083, 18.244], [-8.146, -6.996, 19.559], [-4.301, -4.806, 19.195], [-8.124, -2.625, 19.449], [-4.31, -0.409, 19.31], [-4.312, -9.112, 19.609], [-3.022, -2.623, 20.378], [-6.836, -0.432, 20.579], [-6.836, -9.205, 20.606], [-3.024, -6.882, 20.579], [-6.78, -4.818, 20.482], [-8.191, -7.028, 22.46], [-4.356, -4.819, 22.3], [-8.108, -2.636, 22.33], [-4.36, -0.471, 22.344], [-4.262, -9.051, 22.528], [-6.812, -9.256, 23.532], [-3.024, -6.814, 23.699], [-6.885, -4.824, 23.43], [-3.008, -2.651, 23.249], [-6.875, -0.46, 23.505], [-9.343, -4.569, 24.701], [-5.401, -2.802, 24.651], [-1.742, -0.688, 24.695], [-9.392, -9.077, 24.606], [-5.656, -6.957, 24.698]]}}], "run_times": ["structure search with the learned potential PET-MAD, 3 runs (114 to 166 atoms): 589 to 627 s each on 16 vCPUs (AMD EPYC, Intel Xeon).", "r²SCAN relaxation in our DFT code, 3 runs (114 to 166 atoms): 96 to 217 s each on 16 vCPUs (AMD EPYC, Intel Xeon).", "r²SCAN single point in our DFT code (114 atoms): 318 s on 16 vCPUs (Intel Xeon).", "r²SCAN single point in our DFT code, 2 runs (155 to 166 atoms): 235 to 448 s each on 16 vCPUs (AMD EPYC, Intel Xeon)."]}